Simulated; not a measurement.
{"formula": "LaMnO3", "space_group": "C2/c", "property": "magnetic ground state among collinear orders", "method": {"name": "r²SCAN+U (U = 1.7 eV on Mn)", "program": "dft", "known_error": "On oxides and halides with a U in our tests, it told rightly whether a magnet has a net moment or is an antiferromagnet in 158 of 184, missed measured ordered moments by 0.3 μB on average, and gave an order to 10 of 11 that really have none. Its competing phases and elements may have used any of our builds. Put on one zero, their energies agreed within 0.13 meV per atom in nine of ten, but about one magnetic run in fifty ended in another state."}, "notes": ["The moments are spins alone, and a site's is that within a sphere whose radius is about 0.4 of its atom's shortest bond.", "The polarisation is averaged over about 0.1 eV."], "caution": "Some of these results are doubtful; see the notes after them.", "values": {"magnetic_order": "ferromagnetic", "kind_of_order_is_decided_in_this_method": false, "net_moment_μB_per_formula_unit": 4.0, "magnetisation_T": 0.77, "site_moments_μB": {"Mn": 3.46}, "spin_polarisation_at_fermi_level_percent": 100, "whole_band_gap_of_the_insulating_spin_eV": 4.27, "list_of_orders": [{"order": "parallel spins", "energy_meV_per_magnetic_atom": 0}, {"order": "spins opposed in 1/6 of the Mn–Mn pairs at 3.92 Å and half at 5.57 Å", "energy_meV_per_magnetic_atom": 42}, {"order": "spins opposed in 1/3 of the Mn–Mn pairs at 3.92 Å and all at 5.57 Å", "energy_meV_per_magnetic_atom": 84}, {"order": "spins opposed in 1/3 of the Mn–Mn pairs at 3.92 Å and half at 5.57 Å", "energy_meV_per_magnetic_atom": 117}, {"order": "spins opposed in all of the Mn–Mn pairs at 3.92 Å and none at 5.57 Å", "energy_meV_per_magnetic_atom": 302}]}, "measured": ["Measured on LaMnO3 (orthorhombic perovskite, Pnma): ordered moment 3.87 μB (powder, for Mn, earlier experiment).", "Measured on LaMnO3 (Pnma): ordered moment 3.7 μB (for Mn).", "Measured on LaMnO3 (perovskite, Pnma): ordered moment 3.9 μB (for Mn)."], "structure": {"cell": {"a": 9.54, "b": 5.587, "c": 5.522, "beta": 124.76}, "sites": [["La", "4e", 0, 0.2429, 0.25], ["Mn", "4c", 0.25, 0.25, 0], ["O", "4e", 0, 0.6721, 0.25], ["O", "8f", 0.2073, -0.0017, 0.1969]], "relaxed_in": "r²SCAN+U (U = 1.7 eV on Mn)", "starting_structure": "a calculated one from the Alexandria database"}, "ground_state": {"method": "r²SCAN+U", "program": "dft", "energy_above_hull_meV_per_atom": 0}, "notes_on_the_results": {"notes": ["By their coarse meshes of k-points, the list's energies can be several meV off.", "The pairs that O bridges at over 140° are Mn–O–Mn at 3.92 Å (155 to 160°).", "This is the lowest state found from nine collinear starts. The list's distances and energies, per Mn, are from rougher runs with fewer k-points, on the structure relaxed from parallel spins. An order that turns over less often, as with two layers up and two down, or unevenly, as with one spin in four, lies closer to parallel spins, at +42 meV per Mn in the rougher runs, but isn't counted as the best other state. The list leaves out further states, from +123 up.", "The electrons with a U may settle in several states, and this is the lowest that a search found in this cell.", "It is a half-metal, with its gap in the minority spin.", "The crystal comes out as a metal with its U, which suits insulators: a U favours moments, and an order of charges or orbitals that would open a gap can be missed."]}}